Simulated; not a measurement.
{"reaction": "Ti(SiH3)4 → Ti(SiH3)3 + SiH3", "what": "Loss of SiH3 from tetrakis(silyl)titanium as a radical, in the gas", "ligands": {"SiH3": "silyl"}, "about": "Each species is calculated as one uncharged molecule in vacuum, in its lowest form found, whatever its form in a real solid, liquid or vapour. Molecules are chosen to fill series, and some have never been made.", "series": ["Loss of SiH3 from M(SiH3)4 as a radical, in the gas", "Loss of X from TiX4 as a radical, in the gas", "Loss of SiH3 from Ti(SiH3)Z3 as a radical, in the gas"], "method": {"program": "The DFT code, in Gaussian basis sets, with all electrons and scalar relativity (X2C).", "structures": "Shapes, conformers and spins were searched with the learned potential OrbMol-v2. The lowest few of each spin were then relaxed in PBE0-D3(BJ), which also gave the harmonic vibrations. That used x2c-TZVPPall on C and H, and the energies' basis on other atoms.", "energies": "Single points on those structures, each with a search for lower electronic states, in x2c-TZVPPall (quadruple zeta from K on) with added diffuse functions, and with no counterpoise correction. Open shells are unrestricted, and so is a singlet where that lowers it. Each species has the spin that is lowest in ωB97M-V, which is the main method. ωB97M(2) is a double hybrid. Its second-order term can fail badly for a partly filled d shell, above all in the first row.", "CCSD(T)": "On restricted Hartree–Fock orbitals, in x2c-TZVPPall, plus MP2's change on going to x2c-QZVPPall with added diffuse functions. Hf to Hg instead have cc-pwCVTZ-PP and cc-pwCVQZ-PP, with core potentials. The valence is correlated, with any shells just under it, and the rest is frozen. It isn't extrapolated to a complete basis.", "thermal_terms": "An ideal gas at 1 bar, of rigid rotors with PBE0-D3(BJ)'s unscaled harmonic vibrations. The entropy of modes under about 100 cm⁻¹ is damped by Grimme's formula. Only one conformer counts, so entropies and free energies of floppy molecules are rough. All the methods share these terms, and the spin–orbit shift.", "charges_and_bond_orders": "Intrinsic charges and spin populations come from the DFT code's own form of intrinsic atomic orbitals, and bond orders are Wiberg–Mayer indices in similar orbitals.", "spin_orbit_coupling": "Only degenerate radicals' first-order lowering is counted, from their PBE0 orbitals, or for a free atom from the DFT code's built-in PBE atom."}, "check_against_measurements": "This reaction counts as unchecked, as the check had too few cases like it. On 30 measured transition metals' bond enthalpies (nearly all to F, Cl or methyl, and none of them to Zr or Hf), ωB97M-V is off by a mean of 18 kJ/mol (4.8%), and passes the marks that were set beforehand.", "check_of_the_search": "Of 139 random reactions that were searched again, with 2.5 times the effort and other random starts, 0 of 263 species and 2 of 32 saddles came out over 4 kJ/mol lower. The largest fall in a barrier was 41 kJ/mol (13%). The reaction enthalpies moved by a mean of 0.1 kJ/mol (0.04%). That leaves out 1 whose repeat hadn't ended.", "doubts": ["Some of these results are doubtful; see the notes after them."], "products_less_reactants": {"enthalpy_at_298_K_kJ_per_mol": {"ωB97M-V": 151.2, "PBE0-D3(BJ)": 158.6, "r²SCAN-D4": 171.3, "ωB97M(2)": 173.4, "CCSD(T)": 175.2}, "agreement": "The 5 values agree on its sign. They span 24 kJ/mol, or 16% of ωB97M-V's.", "its_parts_kJ_per_mol": {"ωB97M-V electronic energy": 157.0, "spin–orbit shift": 0.0, "PBE0-D3(BJ) zero-point energy": -5.5, "heating to 298 K": -0.3}, "PBE0-D3(BJ)_entropy_at_298_K_J_per_mol_K": 158, "ωB97M-V_Gibbs_energy_at_1_bar_kJ_per_mol": {"298 K": 104, "500 K": 70, "700 K": 36}, "D3(BJ)_dispersion's_part_of_PBE0's_value_kJ_per_mol": 13.2}, "the_broken_bond_in_PBE0-D3(BJ)": {"ligand": "SiH3", "distances_Å": {"Ti–Si": 2.6}, "bond_order": 0.93, "relaxed_force_constant_N_per_m": 105, "ligand's_intrinsic_charge_e": -0.25, "ligand's_Bader_charge_e": -0.34, "electronic_energy_to_part_the_unrelaxed_fragments_kJ_per_mol": 170, "their_relaxation_afterwards_kJ_per_mol": {"the rest": -4, "the ligand": -2}}, "ceilings_on_the_rate": {"method": "A rough ceiling, as no path was searched: the equilibrium constant, times the rate at which the two products would rejoin if every collision of hard spheres 5 Å across did so, and at most kT/h. A barrier to rejoining, a change of spin or the need to line up makes the real rate lower, perhaps by powers of ten. It's the forward rate alone, in the high-pressure limit, so a small molecule at a reactor's pressure can be far slower, and a surface far faster. The rates aren't checked against measurements, and an error of 10 kJ/mol changes one 8-fold at 300 °C. The methods share their entropies, whose error can be tenfold too, and isn't in the spread.", "200 °C": {"log10_of_the_rate_per_s": {"ωB97M-V": 1.7, "PBE0-D3(BJ)": 0.8, "r²SCAN-D4": -0.6, "ωB97M(2)": -0.8, "CCSD(T)": -1.0}, "spread_across_methods_in_powers_of_ten": 2.6, "in_ωB97M-V": {"set_by": "the products' parting", "ΔH_kJ_per_mol": 149, "log10_of_the_prefactor_of_exp(−ΔH/RT)_per_s": 18.1}}, "300 °C": {"log10_of_the_rate_per_s": {"ωB97M-V": 4.6, "PBE0-D3(BJ)": 3.9, "r²SCAN-D4": 2.8, "ωB97M(2)": 2.6, "CCSD(T)": 2.4}, "spread_across_methods_in_powers_of_ten": 2.2, "in_ωB97M-V": {"set_by": "the products' parting", "ΔH_kJ_per_mol": 147, "log10_of_the_prefactor_of_exp(−ΔH/RT)_per_s": 18.0}}, "400 °C": {"log10_of_the_rate_per_s": {"ωB97M-V": 6.6, "PBE0-D3(BJ)": 6.1, "r²SCAN-D4": 5.1, "ωB97M(2)": 4.9, "CCSD(T)": 4.8}, "spread_across_methods_in_powers_of_ten": 1.9, "in_ωB97M-V": {"set_by": "the products' parting", "ΔH_kJ_per_mol": 146, "log10_of_the_prefactor_of_exp(−ΔH/RT)_per_s": 17.9}}}, "species": [{"species": "Ti(SiH3)4", "name": "tetrakis(silyl)titanium", "formula": "H12Si4Ti", "spin": "singlet", "starts_relaxed": {"by the learned potential": 16, "by DFT, until clearly higher": 2}, "in_PBE0-D3(BJ)": {"bonds_to_the_centre": [{"ligand": "SiH3", "count": 4, "distances_Å": {"Ti–Si": 2.599}, "bond_order": 0.93, "relaxed_force_constant_N_per_m": 104, "ligand's_intrinsic_charge_e": -0.25}], "angles_degrees": {"Si–Ti–Si": [109, 110]}, "centre's_charge_e": {"intrinsic": 1.0, "Bader": 1.35}, "dipole_moment_D": 0.01, "highest_filled_level_eV": -7.31, "orbital_gap_eV": 4.07, "zero_point_energy_kJ_per_mol": 242.8, "entropy_at_298_K_J_per_mol_K": 508, "strongest_harmonic_infrared_bands_[cm⁻¹,km/mol]": [[274, 89], [795, 1435], [922, 228], [2163, 199], [2183, 518]], "atoms_Å": "Ti 0.000 0.000 0.000; Si -1.561 -0.382 2.042; H -1.433 0.730 3.032; H -2.992 -0.453 1.620; H -1.228 -1.658 2.743; Si -0.799 -1.511 -1.957; H -2.007 -0.935 -2.620; H 0.265 -1.656 -2.994; H -1.152 -2.879 -1.472; Si 2.446 -0.618 0.628; H 2.769 -0.194 2.023; H 2.671 -2.092 0.537; H 3.419 0.049 -0.288; Si -0.127 2.491 -0.731; H -1.520 3.017 -0.618; H 0.311 2.659 -2.149; H 0.753 3.346 0.121"}}, {"species": "Ti(SiH3)3", "name": "tris(silyl)titanium", "formula": "H9Si3Ti", "spin": "doublet", "⟨S²⟩_in_ωB97M-V": 0.788, "starts_relaxed": {"by the learned potential": 16, "by DFT, until clearly higher": 1}, "in_PBE0-D3(BJ)": {"bonds_to_the_centre": [{"ligand": "SiH3", "count": 3, "distances_Å": {"Ti–Si": 2.627}, "bond_order": 0.88, "relaxed_force_constant_N_per_m": 99, "ligand's_intrinsic_charge_e": -0.33}], "angles_degrees": {"Si–Ti–Si": [115]}, "centre's_charge_e": {"intrinsic": 0.98, "Bader": 1.27}, "centre's_intrinsic_spin_population": 1.31, "dipole_moment_D": 2.1, "highest_filled_level_eV": -6.93, "orbital_gap_eV": 3.98, "zero_point_energy_kJ_per_mol": 181.9, "entropy_at_298_K_J_per_mol_K": 448, "strongest_harmonic_infrared_bands_[cm⁻¹,km/mol]": [[800, 1144], [926, 191], [2153, 301], [2170, 135], [2179, 267]], "atoms_Å": "Ti 0.000 0.000 0.000; Si -2.198 0.149 -1.430; H -3.306 -0.644 -0.818; H -2.021 -0.369 -2.823; H -2.677 1.559 -1.557; Si 0.641 2.220 1.247; H -0.531 3.138 1.368; H 1.139 1.948 2.629; H 1.717 2.993 0.551; Si 0.213 -2.180 1.449; H 1.427 -2.988 1.112; H 0.300 -1.869 2.908; H -0.965 -3.079 1.253"}}, {"species": "SiH3", "name": "silyl radical", "formula": "H3Si", "smiles": "[SiH3]", "spin": "doublet", "⟨S²⟩_in_ωB97M-V": 0.751}], "notes_on_the_results": {"doubts": ["In PBE0-D3(BJ), Ti(SiH3)4 has a rearranged form, with 1 Si–Si bond formed, that is about 28 kJ/mol lower. The values are for the intact form."]}, "run_times": ["search over shapes, conformers and spins, with the learned potential OrbMol-v2, 3 runs (4 to 17 atoms): 11 to 38 s each on 4 vCPUs (AMD EPYC).", "PBE0-D3(BJ) relaxations and vibrations, in the DFT code (17 atoms): 400 s on 8 vCPUs (AMD EPYC).", "single points in four functionals, with PBE0's charges and bond orders, in the DFT code (17 atoms): 374 s on 8 vCPUs (AMD EPYC).", "PBE0-D3(BJ) relaxations and vibrations, in the DFT code, 2 runs (4 to 13 atoms): 9 to 486 s each on 4 vCPUs (AMD EPYC).", "single points in four functionals, with PBE0's charges and bond orders, in the DFT code, 2 runs (4 to 13 atoms): 11 to 330 s each on 4 vCPUs (AMD EPYC).", "CCSD(T) in a triple-zeta basis, and MP2 in a quadruple-zeta one, in the DFT code, 2 runs (13 to 17 atoms): 260 to 621 s each on 16 vCPUs (AMD EPYC).", "CCSD(T) in a triple-zeta basis, and MP2 in a quadruple-zeta one, in the DFT code (4 atoms): 4 s on 4 vCPUs (AMD EPYC).", "PBE0-D3(BJ) single points of the two unrelaxed fragments, in the DFT code (13 atoms): 27 s on 4 vCPUs (AMD EPYC)."]}